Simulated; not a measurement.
{"series": "XPS lines: F at the O vacancy of amorphous Al₂O₃ in a stack of amorphous Al₂O₃ on amorphous InGaZnO₄, by its depth at interface 1, amorphous InGaZnO₄ under amorphous Al₂O₃", "what_changes": "its depth, and with it the local bonds and strain, which differ from site to site. The atom with the hole differs too, as each member says", "about": "These values are gathered from the members' own records, and the series may have further members that aren't given here. A pair of members is compared in the methods that have both. The methods disagree on it if two put it in opposite orders, each by more than any stated margin, and it's otherwise too close to tell if one is within that margin. Signs are counted likewise. A percentage is null where the mean size is within the margin. Agreement between methods doesn't show that they're right.", "quantities": [{"quantity": "the change that the defect makes in an atom's Al 2p binding energy, in eV, with the defect in charge +1", "methods_and_checks": ["XPS binding energies by ΔSCF in VASP 6.6.1, with plane waves to 420 eV and PAW potentials, in the screened hybrid HSE06, the meta-GGA r²SCAN and the GGA PBEsol, each self-consistent. A binding energy is the total energy with one core electron taken from one atom, less the ground state's, with the atoms held. The valence electrons relax about the hole. The hole is spherical and has no spin, and the other core electrons are frozen, so there are no multiplets, spin–orbit splittings, satellites or widths. The structures were relaxed beforehand in our DFT code's HSE06. The runs have the one k-point (¼, ¼, ¼). The electron leaves the cell, and the hole's periodic images are removed by this study's own solution of Komsa and Pasquarello's model, with the layers' calculated optical permittivities. That leaves a lone hole at its nearest interface, with the thick layer on each side going on for ever, and with any layer of under 8.5 Å between them as it is. No layer has free carriers. The defect has the lowest form that a search found near its site, from starts that were built by rule or proposed by learned potentials. It's named as it was built, and its bonds show what it became. Only a few of the added and near atoms have a hole. Most near ones were picked for a bond to an added atom or for the largest change of their potential in our DFT code, so they aren't typical. Each charge has the spin that a search for lower electronic states found in our DFT code, and keeps it with the hole. Of the charges that stayed at the defect, those given are up to three that HSE06 has lowest as the Fermi level crosses the upper half of the gap of amorphous InGaZnO₄, with the one at its top, and the neutral one of a bare O vacancy. None under −4 was tried, and those over +4 only for some impurities and added protons. The defect's own images are removed by that model too, with static permittivities, and its cell is lined up with the clean stack at the far atoms. Each binding energy is calculated as a difference from the same line in a gas, and put on an absolute scale by the measured Al 2p at 79.33 eV in Al(C₅H₇O₂)₃ (as given in Schaaf, Lawrence Berkeley Laboratory preprint LBL-4176, 1975, on an old scale that is probably about 0.2 eV low). A shift uses no measured value. The valence edge of amorphous InGaZnO₄ is its bulk's, at the layer's middle in the clean stack, in each functional's own bands, and a crystal's includes spin–orbit coupling. Its distance from this cell's last filled level is our DFT code's, with r²SCAN's for PBEsol. A measurement from the Fermi level is higher by that level's height over the edge. Against measurements, this study's HSE06 values (r²SCAN's at metals) were off on average by 0.32 eV (28.4%) in 55 shifts of atoms at interfaces or defects (with the right sign in 50 of the 51 of 0.3 eV or more), 0.33 eV (12.1%) in 16 shifts between layers (with the right sign in 16 of the 16 of 0.3 eV or more) and 0.42 eV (42% of a typical shift of 1 eV) in 38 lines counted from another element's or from a metal's Fermi level. Our marks are 25% with nine right signs in ten for each of the first two groups, and 0.5 eV for the third. By those, the first misses. Without GeO₂'s values, whose miss led us to change Ge's PAW file, the first group was 0.29 eV (26.6%) off, and the first misses. 49 more measured values have no calculated one. A measured peak's assignment to a bonding is itself often inferred, and some were measured on another shell, as Ga's and Ge's 3d. As a test of the frozen core, HSE06's shifts between gas molecules were set against all-electron ΔSCF in PySCF: Al 2p was, on average over 2 shifts, 0.15 eV (12%) off. Each value is one atom's, in one small model, and atoms of one bonding differ by a few tenths of an eV in a glass. The core is frozen but for the hole."], "members": [{"member": "a vacancy of O, with F (built at O134), 0.7 Å into the amorphous Al₂O₃ from interface 1: Al179, bonded to the added F, with bonds to four O and one F", "note": "With the defect in charge +1, 4 bonds beyond the defect's own atoms have formed or broken, so the changes include a rearrangement of the stack.", "HSE06": 0.62, "r²SCAN": 0.6, "PBEsol": 0.54}, {"member": "a vacancy of O, with F (built at O101), 0.9 Å into the amorphous Al₂O₃ from interface 1: Al164, 3.8 Å from the defect's centre, with bonds to four O", "note": "With the defect in charge +1, Al164 lies 1.4 Å from its own site in the clean stack; 25 bonds beyond the defect's own atoms have formed or broken, so the changes include a rearrangement of the stack.", "PBEsol": 1.0}, {"member": "a vacancy of O, with F (built at O122), 2.3 Å into the amorphous Al₂O₃ from interface 1: Al183, bonded to the added F, with bonds to three O and one F", "HSE06": 0.71, "r²SCAN": 0.69, "PBEsol": 0.64}]}, {"quantity": "the added atom's F 1s binding energy on a scale that puts the mean O 1s line of the amorphous Al₂O₃ at 531 eV, in eV, with the defect in charge +1", "methods_and_checks": ["XPS binding energies by ΔSCF in VASP 6.6.1, with plane waves to 420 eV and PAW potentials, in the screened hybrid HSE06, the meta-GGA r²SCAN and the GGA PBEsol, each self-consistent. A binding energy is the total energy with one core electron taken from one atom, less the ground state's, with the atoms held. The valence electrons relax about the hole. The hole is spherical and has no spin, and the other core electrons are frozen, so there are no multiplets, spin–orbit splittings, satellites or widths. The structures were relaxed beforehand in our DFT code's HSE06. The runs have the one k-point (¼, ¼, ¼). The electron leaves the cell, and the hole's periodic images are removed by this study's own solution of Komsa and Pasquarello's model, with the layers' calculated optical permittivities. That leaves a lone hole at its nearest interface, with the thick layer on each side going on for ever, and with any layer of under 8.5 Å between them as it is. No layer has free carriers. The defect has the lowest form that a search found near its site, from starts that were built by rule or proposed by learned potentials. It's named as it was built, and its bonds show what it became. Only a few of the added and near atoms have a hole. Most near ones were picked for a bond to an added atom or for the largest change of their potential in our DFT code, so they aren't typical. Each charge has the spin that a search for lower electronic states found in our DFT code, and keeps it with the hole. Of the charges that stayed at the defect, those given are up to three that HSE06 has lowest as the Fermi level crosses the upper half of the gap of amorphous InGaZnO₄, with the one at its top, and the neutral one of a bare O vacancy. None under −4 was tried, and those over +4 only for some impurities and added protons. The defect's own images are removed by that model too, with static permittivities, and its cell is lined up with the clean stack at the far atoms. Each binding energy is calculated as a difference from the same line in a gas, and put on an absolute scale by the measured F 1s at 694.23 eV in HF (as given in Huang, J. Chem. Theory Comput., 20, 7990, 2024). A shift uses no measured value. The valence edge of amorphous InGaZnO₄ is its bulk's, at the layer's middle in the clean stack, in each functional's own bands, and a crystal's includes spin–orbit coupling. Its distance from this cell's last filled level is our DFT code's, with r²SCAN's for PBEsol. A measurement from the Fermi level is higher by that level's height over the edge. Against measurements, this study's HSE06 values (r²SCAN's at metals) were off on average by 0.32 eV (28.4%) in 55 shifts of atoms at interfaces or defects (with the right sign in 50 of the 51 of 0.3 eV or more), 0.33 eV (12.1%) in 16 shifts between layers (with the right sign in 16 of the 16 of 0.3 eV or more) and 0.42 eV (42% of a typical shift of 1 eV) in 38 lines counted from another element's or from a metal's Fermi level. Our marks are 25% with nine right signs in ten for each of the first two groups, and 0.5 eV for the third. By those, the first misses. Without GeO₂'s values, whose miss led us to change Ge's PAW file, the first group was 0.29 eV (26.6%) off, and the first misses. 49 more measured values have no calculated one. A measured peak's assignment to a bonding is itself often inferred, and some were measured on another shell, as Ga's and Ge's 3d. As a test of the frozen core, HSE06's shifts between gas molecules were set against all-electron ΔSCF in PySCF: F 1s was, on average over 9 shifts, 0.05 eV (3%) off, mostly too large. Each value is a layer's mean, in one small model, and atoms of one bonding differ by a few tenths of an eV in a glass. The core is frozen but for the hole."], "members": [{"member": "a vacancy of O, with F (built at O134), 0.7 Å into the amorphous Al₂O₃ from interface 1: F271, added, with bonds to two Al", "note": "With the defect in charge +1, 4 bonds beyond the defect's own atoms have formed or broken, so the changes include a rearrangement of the stack.", "HSE06": 685.95, "r²SCAN": 686.03, "PBEsol": 685.79}, {"member": "a vacancy of O, with F (built at O101), 0.9 Å into the amorphous Al₂O₃ from interface 1: F271, added, with bonds to one Al and one Ga", "note": "With the defect in charge +1, Al164 lies 1.4 Å from its own site in the clean stack; 25 bonds beyond the defect's own atoms have formed or broken, so the changes include a rearrangement of the stack."}, {"member": "a vacancy of O, with F (built at O122), 2.3 Å into the amorphous Al₂O₃ from interface 1: F271, added, with bonds to one Al and one In", "HSE06": 686.0, "r²SCAN": 686.04, "PBEsol": 685.82}]}, {"quantity": "the change that the defect makes in an atom's O 1s binding energy, in eV, with the defect in charge +1", "methods_and_checks": ["XPS binding energies by ΔSCF in VASP 6.6.1, with plane waves to 420 eV and PAW potentials, in the screened hybrid HSE06, the meta-GGA r²SCAN and the GGA PBEsol, each self-consistent. A binding energy is the total energy with one core electron taken from one atom, less the ground state's, with the atoms held. The valence electrons relax about the hole. The hole is spherical and has no spin, and the other core electrons are frozen, so there are no multiplets, spin–orbit splittings, satellites or widths. The structures were relaxed beforehand in our DFT code's HSE06. The runs have the one k-point (¼, ¼, ¼). The electron leaves the cell, and the hole's periodic images are removed by this study's own solution of Komsa and Pasquarello's model, with the layers' calculated optical permittivities. That leaves a lone hole at its nearest interface, with the thick layer on each side going on for ever, and with any layer of under 8.5 Å between them as it is. No layer has free carriers. The defect has the lowest form that a search found near its site, from starts that were built by rule or proposed by learned potentials. It's named as it was built, and its bonds show what it became. Only a few of the added and near atoms have a hole. Most near ones were picked for a bond to an added atom or for the largest change of their potential in our DFT code, so they aren't typical. Each charge has the spin that a search for lower electronic states found in our DFT code, and keeps it with the hole. Of the charges that stayed at the defect, those given are up to three that HSE06 has lowest as the Fermi level crosses the upper half of the gap of amorphous InGaZnO₄, with the one at its top, and the neutral one of a bare O vacancy. None under −4 was tried, and those over +4 only for some impurities and added protons. The defect's own images are removed by that model too, with static permittivities, and its cell is lined up with the clean stack at the far atoms. Each binding energy is calculated as a difference from the same line in a gas, and put on an absolute scale by the measured O 1s at 539.9 eV in H₂O (as given in Huang, J. Chem. Theory Comput., 20, 7990, 2024). A shift uses no measured value. The valence edge of amorphous InGaZnO₄ is its bulk's, at the layer's middle in the clean stack, in each functional's own bands, and a crystal's includes spin–orbit coupling. Its distance from this cell's last filled level is our DFT code's, with r²SCAN's for PBEsol. A measurement from the Fermi level is higher by that level's height over the edge. Against measurements, this study's HSE06 values (r²SCAN's at metals) were off on average by 0.32 eV (28.4%) in 55 shifts of atoms at interfaces or defects (with the right sign in 50 of the 51 of 0.3 eV or more), 0.33 eV (12.1%) in 16 shifts between layers (with the right sign in 16 of the 16 of 0.3 eV or more) and 0.42 eV (42% of a typical shift of 1 eV) in 38 lines counted from another element's or from a metal's Fermi level. Our marks are 25% with nine right signs in ten for each of the first two groups, and 0.5 eV for the third. By those, the first misses. Without GeO₂'s values, whose miss led us to change Ge's PAW file, the first group was 0.29 eV (26.6%) off, and the first misses. 49 more measured values have no calculated one. A measured peak's assignment to a bonding is itself often inferred, and some were measured on another shell, as Ga's and Ge's 3d. Of the shifts in the first two groups, O's 12 were 0.50 eV (32.1%) off. As a test of the frozen core, HSE06's shifts between gas molecules were set against all-electron ΔSCF in PySCF: O 1s was, on average over 15 shifts, 0.02 eV (1%) off. Each value is one atom's, in one small model, and atoms of one bonding differ by a few tenths of an eV in a glass. The core is frozen but for the hole."], "members": [{"member": "a vacancy of O, with F (built at O134), 0.7 Å into the amorphous Al₂O₃ from interface 1: O204, 3.2 Å from the defect's centre, with bonds to two Al and one Ga", "note": "With the defect in charge +1, 4 bonds beyond the defect's own atoms have formed or broken, so the changes include a rearrangement of the stack.", "HSE06": 0.81, "r²SCAN": 0.79, "PBEsol": 0.71}, {"member": "a vacancy of O, with F (built at O101), 0.9 Å into the amorphous Al₂O₃ from interface 1: O259, 2.8 Å from the defect's centre, with bonds to three Al", "note": "With the defect in charge +1, Al164 lies 1.4 Å from its own site in the clean stack; 25 bonds beyond the defect's own atoms have formed or broken, so the changes include a rearrangement of the stack."}, {"member": "a vacancy of O, with F (built at O122), 2.3 Å into the amorphous Al₂O₃ from interface 1: O225, 2.6 Å from the defect's centre, with bonds to one Al, one Ga and one In", "HSE06": 0.47, "r²SCAN": 0.45, "PBEsol": 0.41}]}]}